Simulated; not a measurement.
{"formula": "C11H4O3S2", "space_group": "P2_1", "property": "effective masses", "method": {"name": "r²SCAN+rVV10 without spin–orbit coupling or phonons, as the bare bands' conductivity masses, averaged over each edge's carriers at 300 K", "program": "The DFT code and BoltzTraP2 26.3.1", "known_error": "We have no test on crystals of molecules, whose masses depend strongly on the functional, and whose real carriers often hop as small polarons."}, "notes": ["A carrier's mass is the harmonic mean over directions.", "The distance to the next band is the least at one k-point, among the states within 0.1 eV of the edge.", "Values are capped at 50 mₑ. A heavier mass is only rough, and the interpolation's noise can make it far too light.", "Coordinates of k are in the reciprocal axes of the conventional cell."], "caution": "The crystal's structure or ground state is in some doubt; see the notes after the results.", "values": {"electron_mass_mₑ": 2.5, "electron_masses_by_direction_mₑ": {"along b": 1.6, "at 11° from c": 2.6, "at 11° from the normal to the bc plane": 4.8}, "electron_density_of_states_mass_mₑ": 2.5, "effective_density_of_conduction_states_at_300_K_per_cm3": 1e+20, "conduction_bottom_at": "zone-boundary point k = (0, 0, 0.5)", "distance_to_the_next_conduction_band_eV": 0.01, "hole_mass_mₑ": 2.3, "hole_masses_by_direction_mₑ": {"along b": 1.3, "along a": 1.9, "normal to the ab plane": "over 50"}, "hole_density_of_states_mass_mₑ": 3.2, "effective_density_of_valence_states_at_300_K_per_cm3": 1.4e+20, "valence_top_at": "zone-boundary point k = (0, 0, 0.5)", "distance_to_the_next_valence_band_eV": 0.0}, "structure": {"cell": {"a": 3.671, "b": 10.404, "c": 12.287, "beta": 97.96}, "sites": [["C", "2a", 0.0162, 0, 0.1633], ["C", "2a", 0.106, 0.8667, 0.1845], ["C", "2a", 0.1637, 0.653, 0.2681], ["C", "2a", 0.2087, 0.5228, 0.3097], ["C", "2a", 0.2312, 0.778, 0.1138], ["C", "2a", 0.262, 0.6565, 0.1617], ["C", "2a", 0.3037, 0.2983, 0.3651], ["C", "2a", 0.3039, 0.1786, 0.4232], ["C", "2a", 0.3371, 0.4459, 0.2292], ["C", "2a", 0.3826, 0.526, 0.1323], ["C", "2a", 0.3935, 0.3181, 0.2603], ["H", "2a", 0.0977, 0.0386, 0.0868], ["H", "2a", 0.2924, 0.8036, 0.0328], ["H", "2a", 0.4268, 0.0968, 0.3841], ["H", "2a", 0.4964, 0.2422, 0.2125], ["O", "2a", 0.1412, 0.5667, 0.7752], ["O", "2a", 0.1765, 0.1659, 0.5099], ["O", "2a", 0.499, 0.9929, 0.9512], ["S", "2a", 0.0348, 0.7995, 0.3095], ["S", "2a", 0.1542, 0.4379, 0.4237]], "relaxed_in": "r²SCAN+rVV10", "starting_structure": "a measured one from the Crystallography Open Database"}, "ground_state": {"method": "r²SCAN+rVV10", "program": "dft", "energy_above_hull_meV_per_atom": 327, "magnetic_order": "none"}, "notes_on_the_results": {"notes": ["Holes, whose edge lies at the zone-boundary point k = (0, 0, 0.5): 1.33 mₑ along b, 1.87 along a and 66 normal to the ab plane, with a harmonic mean of 2.31. Their density-of-states mass, with all bands and valleys, is 3.21 mₑ. At the edge's own wavevector, the next band lies 0.03 eV lower. Among the states within 0.1 eV of the edge, that vertical distance falls to zero.", "The remaining notes are on the crystal's structure and ground state.", "In our tests on crystals of molecules, so narrow a gap in r²SCAN+rVV10 was typically 25 to 40% narrower than HSE06's, which may itself be too narrow."]}, "run_times": {"this_property": ["r²SCAN+rVV10 single point with band energies, 5 runs (40 atoms, 24 k-points): from 33 s (bands at 238 k-points) to 65 s (bands at 320 k-points) on 16 vCPUs, summing to 4.2 min.", "BoltzTraP2, band interpolation and Boltzmann transport (40 atoms, 4 bands, 515 irreducible k-points): 3 s on 4 vCPUs (Intel Xeon).", "Together these used 68 vCPU-minutes."]}}